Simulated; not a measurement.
{"step": "NH2N* → NH2* + N*", "face": "HfN(100)", "about": "Part of a network of reactions for the thermal atomic layer deposition of HfN on itself. The slab was cut from the crystal at rev-vdW-DF2's lattice (a = 4.529 Å), and is 6.9 Å thick, with its lowest 50% of atoms held and Hf and N outermost. In rev-vdW-DF2 it had the lowest surface energy of 6 endings with the film's own formula, of 6 low-index faces that aren't polar, each in its smallest cell. In rev-vdW-DF2's tests of this slab with Cl, CO and an adatom, a finer k-mesh than the energies' moved an energy of adsorption by up to 0.02 eV (1.1%), a wider cell (where the site was the same) by 0.01 eV (0.6%), and more held layers by 0.07 eV (3.0%), where the percentages are of those energies' mean size. Its low work function can bring the program's warning of density in the vacuum, but 7.5 Å more vacuum moved the energies of NH₃, NH₂ and Br by at most 0.001 eV (0.1% of their binding). Vibrations are taken on a rigid slab, so by the reduced mass the stretch of a bond to one of its N, other than H's, can be a quarter or more too low.", "method": "Plane-wave PAW DFT in our DFT code. rev-vdW-DF2 made the structures and vibrations, from starts that learned potentials proposed, and r²SCAN+rVV10, optB88-vdW and RPBE are single points on those structures. optB88-vdW is close kin to rev-vdW-DF2, so their agreement shows little, and RPBE has no dispersion, so it binds large fragments too weakly. A star marks what is adsorbed. Each fragment is alone in its cell on a clean face, where a film that grows is crowded and rough. Energies are electronic, with no zero-point energy unless they say so. The slab is Hf40N40, with its lowest 40 atoms held, in a cell of 1.03 nm² by 22.5 Å, with a dipole correction. Its k-mesh is 2×2 shifted for structures and 3×3 for energies, which are extrapolated from a Gaussian smearing of 0.2 eV. Each energy had a search for lower electronic states. rev-vdW-DF2's also tested for a magnet, and the other methods have spin only where it found one. Wavenumbers are with the slab held still, so by the reduced mass the stretch of a bond to one of its atoms is too low, by up to about half where that atom is much the lighter. Reactants and products are each at their lowest found, and apart, from runs that aren't among those timed here. Atoms count as bonded within 1.22 times the sum of their covalent radii plus 0.1 Å, and hollows of different stacking aren't told apart.", "search": "The learned potential PET-MAD began 18 scans and 40 guesses with the bonds half made, and refined the lowest, which it also tried at 24 other places. Another learned potential climbed from 32 copies of the lowest tops. DFT tried 2 of the lowest paths, and a lower one may exist. Moves between sites and conformers are taken to be faster than the step. One calculator jumped between all these structures, which is the likely cause of any warning on its trajectory's energy.", "known_errors": ["Against 15 barriers of small molecules on Ru, Rh, Ir and NiAl, derived from measurements (three are those of functionals that match molecular beams, one of them RPBE), the mean absolute error was 0.41 eV (46% of the mean size) in rev-vdW-DF2, 0.50 (55%) in r²SCAN+rVV10, 0.35 (39%) in optB88-vdW and 0.16 (18%) in RPBE. On average rev-vdW-DF2 put the 7 from the gas 0.56 eV (77%) too low, the 5 splittings on the surface 0.29 eV (31%) too low and the 3 recombinations 0.28 eV (22%) too high. In rev-vdW-DF2, 29 differences between them of over 0.2 eV (0.87 on average) were 58% off, and 86% had the right sign. So rev-vdW-DF2 missed our pass mark (0.2 eV and 25%, with differences under 50% off and 85% right in sign). RPBE met it. Trends between faces are barely tested. No measured case had a halogen, a precursor or a large ligand, or was on Mo or a silicide.", "A random 162 steps were searched again on PET-MAD alone, about three times as hard and from another seed. In rev-vdW-DF2 its top was over 0.1 eV lower (about 14% of a typical barrier) in 24, and that much higher in 11. Only 10 of the lower ones were converged saddles that lead to the products, and those were at most 0.5 eV lower.", "As a test of the program alone, VASP made r²SCAN+rVV10 single points on the same structures for 1099 steps of smaller fragments without spin. Its barriers differed from our DFT code's by a mean 0.004 eV (0.6% of their mean size), and by at most 0.03."], "outcome": "The top is a saddle that was converged on DFT's forces, with a negative curvature along its mode. DFT relaxations from its two sides gave the structures before and after it. Those could stop at 0.05 eV/Å, so either may be a shelf and no true minimum.", "top_above_the_reactants_eV": {"rev-vdW-DF2": 0.76, "r²SCAN+rVV10": 0.79, "optB88-vdW": 0.7, "RPBE": 0.79, "range": "0.09 eV, 12% of their mean size (0.09 eV without RPBE)"}, "reaction_energy_eV": {"rev-vdW-DF2": -0.97, "r²SCAN+rVV10": -1.27, "optB88-vdW": -1.15, "RPBE": -1.06, "range": "0.30 eV, 27% of their mean size (0.30 eV without RPBE)", "signs": "agree"}, "rates": {"about": "By transition-state theory, at kT/h over the highest in free energy of the top and the two sides, with no tunnelling, diffusion or count of equivalent paths. Where two fragments meet, a constant is per site, and is to be multiplied by both coverages. The adsorbate's atoms vibrate harmonically on a rigid slab, with imaginary modes and those under 50 cm⁻¹ raised to that, which understates the entropy of what is loosely bound.", "°C": [200, 300, 400], "forward": {"rev-vdW-DF2_zero_point_change_to_the_top_eV": -0.08, "rev-vdW-DF2_prefactor_over_the_top_at_300_°C_per_s": "1.2e+13", "log10_rate_constant_per_s": {"rev-vdW-DF2": [5.7, 7.1, 8.0], "r²SCAN+rVV10": [5.4, 6.8, 7.8], "optB88-vdW": [6.4, 7.7, 8.5], "RPBE": [5.4, 6.8, 7.8], "range": [1.0, 0.9, 0.7], "range_without_RPBE": [1.0, 0.9, 0.7]}}, "backward": {"rev-vdW-DF2_zero_point_change_to_the_top_eV": -0.03, "rev-vdW-DF2_prefactor_over_the_top_at_300_°C_per_s": "1.1e+13", "log10_rate_constant_per_s": {"rev-vdW-DF2": [-5.1, -1.9, 0.3], "r²SCAN+rVV10": [-8.6, -4.8, -2.1], "optB88-vdW": [-6.3, -2.9, -0.5], "RPBE": [-6.4, -2.9, -0.5], "range": [3.5, 2.9, 2.4], "range_without_RPBE": [3.5, 2.9, 2.4]}}}, "in_rev-vdW-DF2": {"apart": {"NH2N*": "N to 2 Hf; N to 1 Hf", "NH2*": "N to 2 Hf", "N*": "N to 2 Hf"}, "along_the_path": {"before": {"eV_against_the_top_on_the_structures_mesh": -0.78, "parting_N1–N2_Å": 1.43, "bonded": "N to 2 Hf; N to 1 Hf"}, "top": {"eV_against_the_top_on_the_structures_mesh": 0.0, "parting_N1–N2_Å": 1.92, "bonded": "N to 2 Hf (×2)"}, "after": {"eV_against_the_top_on_the_structures_mesh": -1.97, "parting_N1–N2_Å": 3.0, "bonded": "N to 2 Hf (×2)"}}, "at_the_top": {"bonds_to_the_slab_Å": {"N1–Hf(s)": [2.05, 2.22], "N2–Hf(s)": [2.39, 2.65]}, "own_bonds_Å": {"N2–H3": 1.02, "N2–H4": 1.03}, "bader_charge_e": -1.3, "bader_charges_e": {"N1": -1.0, "N2": -0.99, "H3": 0.35, "H4": 0.34}, "work_function_eV": {"clean": 2.87, "with_it": 3.02}, "d_band_centre_of_the_bonded_atoms_when_clean_eV": 1.44, "largest_move_of_a_slab_atom_Å": 0.31, "wavenumbers_cm-1": "576i 160 235 337 355 483 553 712 810 1496 3333 3440", "structure_Å": "N1 0.00 0.00 1.63; N2 1.44 -1.22 1.98; H3 0.75 -1.92 2.26; H4 1.84 -0.83 2.85; Hf(s) 1.39 0.33 0.16; Hf(s) -1.47 -0.61 0.08; Hf(s) 2.43 -2.61 -0.04"}}, "run_times": ["a search for a fragment's poses with the learned potential PET-MAD (84 atoms): 137 s on 16 vCPUs (AMD EPYC).", "a search for a step's saddles with the learned potential PET-MAD (84 atoms): 778 s on 16 vCPUs (Intel Xeon).", "rev-vdW-DF2 search for a saddle and its ends in our DFT code, with the learned potential PET-MAD choosing the steps (84 atoms): 654 s on 16 vCPUs (AMD EPYC).", "rev-vdW-DF2 relaxation of a slab in our DFT code (80 atoms): 41 s on 16 vCPUs (AMD EPYC).", "rev-vdW-DF2 single point on a slab in our DFT code, with a search for lower electronic states, 3 runs (80 to 84 atoms): 29 to 457 s each on 16 vCPUs (AMD EPYC).", "r²SCAN+rVV10 single point on a slab in our DFT code, with a search for lower electronic states, 2 runs (80 to 84 atoms): 234 to 399 s each on 16 vCPUs (AMD EPYC, Intel Xeon).", "optB88-vdW single point on a slab in our DFT code, with a search for lower electronic states, 2 runs (80 to 84 atoms): 87 to 164 s each on 16 vCPUs (AMD EPYC, Intel Xeon).", "RPBE single point on a slab in our DFT code, with a search for lower electronic states, 2 runs (80 to 84 atoms): 51 to 56 s each on 16 vCPUs (AMD EPYC).", "searches for saddles and their ends with a learned potential, and not DFT (84 atoms): 21 s on one shared H100.", "rev-vdW-DF2 force constants of an adsorbate by finite differences in our DFT code (84 atoms): 377 s on 16 vCPUs (AMD EPYC)."]}